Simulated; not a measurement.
{"reaction": "GaCl(OH)2 → GaCl(OH) + OH", "what": "Loss of OH from chlorodihydroxogallium as a radical, in the gas", "ligands": {"OH": "hydroxo"}, "about": "Each species is calculated as one uncharged molecule in vacuum, in its lowest form found, whatever its form in a real solid, liquid or vapour. Molecules are chosen to fill series, and some have never been made.", "series": ["Loss of OH from MCl(OH)2 as a radical, in the gas", "Loss of X from GaClX2 as a radical, in the gas", "Loss of OH from Ga(OH)2Z as a radical, in the gas", "Loss of OH from Ga(OH)ₙCl₃₋ₙ as a radical, in the gas"], "method": {"program": "The DFT code, in Gaussian basis sets, with all electrons and scalar relativity (X2C).", "structures": "Shapes, conformers and spins were searched with the learned potential OrbMol-v2. The lowest few of each spin were then relaxed in PBE0-D3(BJ), which also gave the harmonic vibrations. That used x2c-TZVPPall on C and H, and the energies' basis on other atoms.", "energies": "Single points on those structures, each with a search for lower electronic states, in x2c-TZVPPall (quadruple zeta from K on) with added diffuse functions, and with no counterpoise correction. Open shells are unrestricted, and so is a singlet where that lowers it. Each species has the spin that is lowest in ωB97M-V, which is the main method. ωB97M(2) is a double hybrid.", "CCSD(T)": "On restricted Hartree–Fock orbitals, in x2c-TZVPPall, plus MP2's change on going to x2c-QZVPPall with added diffuse functions. Hf to Hg instead have cc-pwCVTZ-PP and cc-pwCVQZ-PP, with core potentials. The valence is correlated, with any shells just under it, and the rest is frozen. It isn't extrapolated to a complete basis.", "thermal_terms": "An ideal gas at 1 bar, of rigid rotors with PBE0-D3(BJ)'s unscaled harmonic vibrations. The entropy of modes under about 100 cm⁻¹ is damped by Grimme's formula. Only one conformer counts, so entropies and free energies of floppy molecules are rough. All the methods share these terms, and the spin–orbit shift.", "charges_and_bond_orders": "Intrinsic charges and spin populations come from the DFT code's own form of intrinsic atomic orbitals, and bond orders are Wiberg–Mayer indices in similar orbitals.", "spin_orbit_coupling": "Only degenerate radicals' first-order lowering is counted, from their PBE0 orbitals, or for a free atom from the DFT code's built-in PBE atom."}, "check_against_measurements": "This reaction counts as unchecked, as the check had too few cases like it. On 36 measured main-group bond enthalpies (nearly all to H, halogens or alkyls, and none of them to Ga or In), ωB97M-V is off by a mean of 10 kJ/mol (3.1%), and passes the marks that were set beforehand.", "check_of_the_search": "Of 139 random reactions that were searched again, with 2.5 times the effort and other random starts, 0 of 263 species and 2 of 32 saddles came out over 4 kJ/mol lower. The largest fall in a barrier was 41 kJ/mol (13%). The reaction enthalpies moved by a mean of 0.1 kJ/mol (0.04%). That leaves out 1 whose repeat hadn't ended.", "products_less_reactants": {"enthalpy_at_298_K_kJ_per_mol": {"ωB97M-V": 415.1, "PBE0-D3(BJ)": 404.6, "r²SCAN-D4": 403.9, "ωB97M(2)": 424.6, "CCSD(T)": 427.9}, "agreement": "The 5 values agree on its sign. They span 24 kJ/mol, or 6% of ωB97M-V's.", "its_parts_kJ_per_mol": {"ωB97M-V electronic energy": 427.0, "spin–orbit shift": -0.8, "PBE0-D3(BJ) zero-point energy": -16.1, "heating to 298 K": 5.0}, "PBE0-D3(BJ)_entropy_at_298_K_J_per_mol_K": 162, "ωB97M-V_Gibbs_energy_at_1_bar_kJ_per_mol": {"298 K": 367, "500 K": 334, "700 K": 301}, "D3(BJ)_dispersion's_part_of_PBE0's_value_kJ_per_mol": 2.8}, "the_broken_bond_in_PBE0-D3(BJ)": {"ligand": "OH", "distances_Å": {"Ga–O": 1.755}, "bond_order": 0.89, "relaxed_force_constant_N_per_m": 412, "ligand's_intrinsic_charge_e": -0.41, "ligand's_Bader_charge_e": -0.6, "electronic_energy_to_part_the_unrelaxed_fragments_kJ_per_mol": 422, "their_relaxation_afterwards_kJ_per_mol": {"the rest": -7, "the ligand": 0}}, "ceilings_on_the_rate": {"method": "A rough ceiling, as no path was searched: the equilibrium constant, times the rate at which the two products would rejoin if every collision of hard spheres 5 Å across did so, and at most kT/h. A barrier to rejoining, a change of spin or the need to line up makes the real rate lower, perhaps by powers of ten. It's the forward rate alone, in the high-pressure limit, so a small molecule at a reactor's pressure can be far slower, and a surface far faster. The rates aren't checked against measurements, and an error of 10 kJ/mol changes one 8-fold at 300 °C. The methods share their entropies, whose error can be tenfold too, and isn't in the spread.", "200 °C": {"log10_of_the_rate_per_s": {"ωB97M-V": -27.3, "PBE0-D3(BJ)": -26.2, "r²SCAN-D4": -26.1, "ωB97M(2)": -28.4, "CCSD(T)": -28.7}, "spread_across_methods_in_powers_of_ten": 2.7, "in_ωB97M-V": {"set_by": "the products' parting", "ΔH_kJ_per_mol": 415, "log10_of_the_prefactor_of_exp(−ΔH/RT)_per_s": 18.5}}, "300 °C": {"log10_of_the_rate_per_s": {"ωB97M-V": -19.4, "PBE0-D3(BJ)": -18.4, "r²SCAN-D4": -18.4, "ωB97M(2)": -20.2, "CCSD(T)": -20.5}, "spread_across_methods_in_powers_of_ten": 2.2, "in_ωB97M-V": {"set_by": "the products' parting", "ΔH_kJ_per_mol": 415, "log10_of_the_prefactor_of_exp(−ΔH/RT)_per_s": 18.4}}, "400 °C": {"log10_of_the_rate_per_s": {"ωB97M-V": -13.8, "PBE0-D3(BJ)": -13.0, "r²SCAN-D4": -12.9, "ωB97M(2)": -14.5, "CCSD(T)": -14.8}, "spread_across_methods_in_powers_of_ten": 1.9, "in_ωB97M-V": {"set_by": "the products' parting", "ΔH_kJ_per_mol": 414, "log10_of_the_prefactor_of_exp(−ΔH/RT)_per_s": 18.3}}}, "species": [{"species": "GaCl(OH)2", "name": "chlorodihydroxogallium", "formula": "H2ClGaO2", "spin": "singlet", "starts_relaxed": {"by the learned potential": 32, "by DFT, until clearly higher": 4}, "in_PBE0-D3(BJ)": {"bonds_to_the_centre": [{"ligand": "Cl", "count": 1, "distances_Å": {"Ga–Cl": 2.128}, "bond_order": 0.94, "relaxed_force_constant_N_per_m": 243, "ligand's_intrinsic_charge_e": -0.34}, {"ligand": "OH", "count": 2, "distances_Å": {"Ga–O": 1.755}, "bond_order": 0.89, "relaxed_force_constant_N_per_m": 412, "ligand's_intrinsic_charge_e": -0.41}], "angles_degrees": {"Cl–Ga–O": [121], "O–Ga–O": [118]}, "centre's_charge_e": {"intrinsic": 1.16, "Bader": 1.8}, "dipole_moment_D": 1.11, "highest_filled_level_eV": -9.32, "orbital_gap_eV": 7.8, "zero_point_energy_kJ_per_mol": 75.7, "entropy_at_298_K_J_per_mol_K": 324, "strongest_harmonic_infrared_bands_[cm⁻¹,km/mol]": [[365, 173], [704, 64], [754, 140], [901, 150], [3911, 157]], "atoms_Å": "Ga 0.000 0.000 0.000; Cl 0.922 -0.416 -1.872; O 0.522 -0.816 1.464; H 1.236 -1.436 1.313; O -1.305 1.167 0.122; H -1.530 1.567 -0.719"}}, {"species": "GaCl(OH)", "name": "chloro(hydroxo)gallium", "formula": "HClGaO", "spin": "doublet", "⟨S²⟩_in_ωB97M-V": 0.754, "starts_relaxed": {"by the learned potential": 24, "by DFT, until clearly higher": 4}, "in_PBE0-D3(BJ)": {"bonds_to_the_centre": [{"ligand": "Cl", "count": 1, "distances_Å": {"Ga–Cl": 2.155}, "bond_order": 1.04, "relaxed_force_constant_N_per_m": 209, "ligand's_intrinsic_charge_e": -0.31}, {"ligand": "OH", "count": 1, "distances_Å": {"Ga–O": 1.788}, "bond_order": 0.95, "relaxed_force_constant_N_per_m": 330, "ligand's_intrinsic_charge_e": -0.4}], "angles_degrees": {"Cl–Ga–O": [116]}, "centre's_charge_e": {"intrinsic": 0.71, "Bader": 1.16}, "centre's_intrinsic_spin_population": 0.69, "dipole_moment_D": 2.96, "highest_filled_level_eV": -6.83, "orbital_gap_eV": 3.1, "zero_point_energy_kJ_per_mol": 37.1, "entropy_at_298_K_J_per_mol_K": 303, "strongest_harmonic_infrared_bands_[cm⁻¹,km/mol]": [[309, 82], [386, 56], [654, 94], [811, 82], [3895, 95]], "atoms_Å": "Ga 0.000 0.000 0.000; Cl -1.179 -1.256 -1.294; O -0.273 -0.213 1.755; H 0.264 0.357 2.308"}}, {"species": "OH", "name": "hydroxyl radical", "formula": "HO", "smiles": "[OH]", "spin": "doublet", "⟨S²⟩_in_ωB97M-V": 0.753}], "run_times": ["search over shapes, conformers and spins, with the learned potential OrbMol-v2, 3 runs (2 to 6 atoms): 13 to 34 s each on 4 vCPUs (AMD EPYC, Intel Xeon).", "PBE0-D3(BJ) relaxations and vibrations, in the DFT code, 3 runs (2 to 6 atoms): 5 to 135 s each on 4 vCPUs (AMD EPYC).", "single points in four functionals, with PBE0's charges and bond orders, in the DFT code, 3 runs (2 to 6 atoms): 8 to 43 s each on 4 vCPUs (AMD EPYC).", "CCSD(T) in a triple-zeta basis, and MP2 in a quadruple-zeta one, in the DFT code, 2 runs (4 to 6 atoms): 18 to 24 s each on 8 vCPUs (AMD EPYC).", "CCSD(T) in a triple-zeta basis, and MP2 in a quadruple-zeta one, in the DFT code (2 atoms): 3 s on 4 vCPUs (AMD EPYC).", "PBE0-D3(BJ) single points of the two unrelaxed fragments, in the DFT code (4 atoms): 7 s on 4 vCPUs (AMD EPYC)."]}